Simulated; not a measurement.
{"material": "amorphous SiO₂/largely crystalline HfO₂ with an oxide layer of 75% Sn and 25% Mg", "family": "dipole layers between amorphous silica and largely crystalline hafnia", "design": {"dopant": "Sn", "codopant": "Mg", "share": 25}, "added_cations_1e14_per_cm2": {"Mg": 1.81, "Sn": 5.44}, "method": "Learned potentials made this structure. NEP89 quenched the two films, and PET-MAD relaxed them, and then, with every mass set to 25 u, melted the middle of the stack at 5000 K, held it at 3200 K for 4.5 ps, cooled it to 1400 K in 9 ps and then to 100 K, and relaxed it. r²SCAN at 500 eV (PAW, Γ point, dipole correction) then relaxed it for up to 12 steps, towards 0.12 eV/Å. Atoms tagged 0 stayed where the potentials put them, and those tagged 2 moved as one body. The undoped stacks' and crystalline oxides' values were calculated beforehand in the DFT code, with the same PAW files. A threshold shift is the vacuum step of a blank, which is the same stack with a layer of HfO₂, less this stack's.", "check_against_measurements": "This method missed its check: for six elements, differences between mean shifts were 0.32 V off, where 0.25 was allowed and predicting no change gives 0.44. That supports a large change's direction, and not its size. The other quantities are unchecked. No measured shift was compared for Sn.", "limits": "There is no silicon channel, gate metal or fixed charge, and the layer was put at the interface by hand. The potentials have no explicit long-range electrostatics. PET-MAD's energies favour large dipoles more than r²SCAN's do, so it probably exaggerates differences between layers. The slab's free faces can set its gap. The melt's height is fixed by an assumed volume for each oxide, which the added thickness mostly repeats.", "note": "This is one small glass. Its step scatters from glass to glass by 0.6 to 1.2 V, depending on the layer, so only the mean of many is a prediction. A state's shares are as the DFT code divides it among the atoms, and another division would give other shares.", "zero_of_the_shifts": "The blank only adds HfO₂ to HfO₂, which should shift nothing, yet its vacuum step lies 0.26 ± 0.05 V from that of the stack with no layer, for an unknown cause. So the zero of these shifts is unsure by about that much, and those from the blank were mostly more negative than the measured ones. This layer's mean shift is negative from the blank and positive from the stack with no layer, so the calculation doesn't show which way it moves a threshold.", "threshold_shift_of_all_cells_V": {"mean": -0.098, "standard_error": 0.077, "cells": 116, "mean_from_the_stack_with_no_layer": 0.179}, "r2SCAN": {"vacuum_step_hafnia_less_silica_eV": -1.921, "slab_gap_eV": 2.729, "highest_filled_state_shares": {"Si": 0.03, "O": 0.96, "Hf": 0.0, "Sn": 0.01, "Mg": 0.0}, "lowest_empty_state_shares": {"Si": 0.05, "O": 0.58, "Hf": 0.03, "Sn": 0.34, "Mg": 0.01}, "threshold_shift_V": 0.674, "largest_force_left_eV_per_angstrom": 0.094, "dopants": {"Mg": {"effective_coordination_number": 4.88, "oxygen_bond_angstrom": 2.022, "share_of_its_oxygens_on_Si": 0.4, "share_of_its_oxygens_on_Hf": 0.9}, "Sn": {"effective_coordination_number": 5.0, "oxygen_bond_angstrom": 2.034, "share_of_its_oxygens_on_Si": 0.58, "share_of_its_oxygens_on_Hf": 0.42}}, "Si_O_Si_bridges": 39, "oxygens_on_one_Si": 18, "O_O_bonds": 0}, "structure_from_the_learned_potentials": {"cell_angstrom": [10.5, 10.5, 29.0], "elements": "Si O O O O O O Si O Si O O Si O Si Si O O O O O O O Si O Si Si Si O Si O O Si O Si O O O Si Si O O O O O O Si Si O O O O O O Si Si O O O O O Si Si O O O O Si O Si O Si Hf O O Hf O O Hf Hf Hf O O Hf O O Hf O O O O O O Hf Hf O O Hf O O O O O O O O Hf O O Hf O O Hf Hf O O Hf O O O O O O Hf O Hf O O O Hf O O O Hf Hf Hf Hf O O O O O Hf Hf O O Sn O O Mg O O Mg O O O Sn Sn O Sn Sn O O O O Sn", "tags": "1110101010101110100110010101011000111110100101100001110011010011010000012111122211122211212122121112111211122212212212112221211112122121212122221111111111111111111111", "positions_angstrom": [[4.032, 5.215, 11.376], [9.505, 4.424, 11.922], [2.435, 8.691, 12.099], [4.388, 4.452, 6.16], [10.308, 9.676, 11.762], [7.135, 4.186, 6.093], [3.313, 1.706, 12.588], [8.097, 5.47, 6.468], [7.342, 2.333, 12.053], [2.338, 1.19, 5.904], [6.52, 1.212, 9.897], [5.652, 2.505, 7.537], [4.895, 7.854, 9.684], [4.46, 6.427, 10.387], [8.507, 5.745, 11.929], [0.326, 8.301, 8.529], [7.916, 9.33, 11.801], [5.387, 7.601, 8.137], [7.51, 8.94, 7.071], [5.549, 0.145, 12.22], [2.618, 4.653, 10.904], [2.685, 3.723, 7.872], [7.8, 0.941, 7.661], [0.092, 0.638, 11.119], [9.202, 10.196, 5.515], [7.821, 2.0, 10.544], [0.176, 9.542, 5.847], [4.842, 3.753, 15.363], [9.549, 5.746, 5.767], [2.281, 8.931, 13.7], [9.401, 7.102, 11.761], [5.148, 8.707, 5.876], [6.307, 1.23, 8.309], [0.181, 9.492, 7.461], [2.344, 9.232, 10.568], [5.066, 3.971, 11.636], [9.481, 8.48, 9.531], [3.775, 9.046, 9.84], [7.44, 4.79, 9.186], [5.132, 10.328, 6.132], [6.398, 0.14, 15.33], [1.743, 5.409, 5.932], [5.978, 4.854, 8.374], [0.469, 1.988, 12.07], [0.517, 6.892, 7.739], [3.488, 2.038, 9.681], [10.376, 3.4, 12.803], [0.481, 6.482, 6.165], [0.49, 7.967, 5.379], [2.345, 2.781, 5.446], [3.814, 0.568, 5.586], [6.049, 8.418, 10.63], [1.481, 8.266, 9.625], [9.201, 1.136, 10.445], [2.765, 4.144, 6.302], [6.256, 7.944, 6.807], [7.907, 3.292, 9.578], [3.871, 5.866, 12.947], [8.501, 5.274, 8.044], [7.166, 5.504, 17.72], [6.557, 0.323, 5.469], [7.849, 10.387, 6.4], [6.306, 9.236, 12.018], [7.552, 5.638, 10.58], [1.267, 0.123, 5.274], [1.017, 2.605, 9.622], [5.297, 0.058, 7.758], [2.272, 2.344, 8.617], [1.971, 1.234, 7.488], [5.749, 4.013, 6.983], [7.004, 6.656, 6.188], [9.217, 8.606, 11.157], [10.081, 2.222, 23.29], [1.427, 10.257, 14.12], [4.402, 5.353, 18.722], [8.559, 3.944, 18.245], [9.855, 5.776, 18.192], [3.683, 3.971, 23.717], [2.241, 7.469, 22.195], [4.832, 5.719, 23.283], [0.74, 5.526, 19.652], [5.878, 8.341, 13.303], [9.926, 3.862, 19.893], [10.079, 5.721, 23.299], [6.081, 5.72, 21.698], [6.123, 0.469, 23.664], [0.639, 2.201, 19.516], [8.783, 4.194, 16.197], [8.932, 7.472, 23.726], [1.35, 4.077, 13.088], [8.935, 0.478, 23.725], [2.297, 2.347, 18.16], [8.932, 3.97, 23.72], [4.83, 9.216, 23.289], [6.241, 5.882, 19.467], [0.831, 9.214, 21.714], [3.947, 7.905, 16.602], [6.032, 1.142, 16.948], [7.336, 0.339, 20.123], [0.874, 3.973, 23.663], [0.798, 5.191, 15.517], [6.206, 7.138, 15.458], [7.41, 2.275, 17.898], [3.359, 9.218, 21.901], [7.47, 7.488, 20.019], [2.079, 4.066, 19.906], [5.356, 8.912, 15.424], [8.61, 2.222, 21.901], [0.875, 0.471, 23.663], [7.496, 7.471, 22.192], [7.17, 4.079, 19.967], [3.683, 7.469, 23.716], [10.082, 9.22, 23.3], [7.632, 5.779, 15.606], [8.609, 9.223, 21.914], [3.355, 5.72, 21.9], [0.884, 9.37, 19.541], [0.838, 2.22, 21.708], [1.867, 2.444, 15.484], [10.229, 0.459, 19.321], [0.829, 5.724, 21.712], [3.362, 2.218, 21.907], [6.124, 3.976, 23.664], [3.178, 4.136, 17.771], [3.684, 0.467, 23.72], [3.319, 0.663, 18.344], [1.79, 7.51, 14.414], [2.697, 9.287, 18.554], [4.758, 2.402, 14.424], [7.497, 0.472, 22.197], [1.797, 7.352, 20.041], [8.608, 5.722, 21.91], [6.123, 7.466, 23.659], [0.142, 6.855, 16.709], [7.494, 3.972, 22.192], [3.386, 7.388, 18.335], [4.83, 2.219, 23.296], [2.114, 0.608, 20.094], [6.084, 2.226, 21.713], [5.026, 1.271, 18.912], [0.873, 7.472, 23.673], [6.084, 9.215, 21.706], [2.245, 3.969, 22.191], [2.246, 0.468, 22.193], [1.604, 0.228, 10.526], [4.873, 3.158, 16.89], [2.321, 2.723, 11.178], [9.057, 7.132, 15.709], [3.728, 9.512, 14.279], [5.778, 6.393, 13.567], [6.04, 4.611, 14.813], [7.686, 5.829, 13.316], [6.552, 2.122, 19.764], [3.914, 0.592, 16.413], [9.644, 2.852, 14.098], [1.974, 5.826, 17.844], [2.948, 1.038, 14.599], [5.386, 2.094, 12.391], [5.018, 7.703, 19.459], [2.244, 5.551, 14.151], [0.072, 3.264, 15.769], [0.315, 8.389, 17.906], [3.486, 4.699, 15.59], [10.302, 2.816, 17.678], [6.104, 9.679, 17.646], [6.43, 9.188, 19.559]]}, "structure_after_r2SCAN": {"cell_angstrom": [10.5, 10.5, 29.0], "elements": "Si O O O O O O Si O Si O O Si O Si Si O O O O O O O Si O Si Si Si O Si O O Si O Si O O O Si Si O O O O O O Si Si O O O O O O Si Si O O O O O Si Si O O O O Si O Si O Si Hf O O Hf O O Hf Hf Hf O O Hf O O Hf O O O O O O Hf Hf O O Hf O O O O O O O O Hf O O Hf O O Hf Hf O O Hf O O O O O O Hf O Hf O O O Hf O O O Hf Hf Hf Hf O O O O O Hf Hf O O Sn O O Mg O O Mg O O O Sn Sn O Sn Sn O O O O Sn", "tags": "1110101010101110100110010101011000111110100101100001110011010011010000012111122211122211212122121112111211122212212212112221211112122121212122221111111111111111111111", "positions_angstrom": [[4.234, 5.194, 11.301], [9.645, 4.388, 11.789], [2.464, 8.606, 12.083], [4.388, 4.452, 6.16], [10.411, 9.676, 11.712], [7.135, 4.186, 6.093], [3.488, 1.727, 12.519], [8.097, 5.47, 6.468], [7.535, 2.322, 11.998], [2.338, 1.19, 5.904], [6.572, 1.239, 9.896], [5.652, 2.505, 7.537], [4.989, 7.892, 9.677], [4.685, 6.47, 10.436], [8.68, 5.727, 11.82], [0.326, 8.301, 8.529], [8.045, 9.264, 11.842], [5.387, 7.601, 8.137], [7.51, 8.94, 7.071], [5.7, 0.148, 12.202], [2.812, 4.68, 10.819], [2.685, 3.723, 7.872], [7.8, 0.941, 7.661], [0.198, 0.628, 11.044], [9.202, 10.196, 5.515], [7.94, 1.99, 10.469], [0.176, 9.542, 5.847], [5.13, 3.785, 15.242], [9.549, 5.746, 5.767], [2.441, 8.882, 13.681], [9.589, 7.068, 11.656], [5.148, 8.707, 5.876], [6.307, 1.23, 8.309], [0.181, 9.492, 7.461], [2.382, 9.185, 10.56], [5.26, 3.938, 11.495], [9.492, 8.501, 9.505], [3.823, 9.011, 9.872], [7.453, 4.775, 9.17], [5.132, 10.328, 6.132], [6.729, 0.214, 15.089], [1.743, 5.409, 5.932], [5.978, 4.854, 8.374], [0.584, 1.928, 12.032], [0.517, 6.892, 7.739], [3.522, 2.041, 9.644], [10.489, 3.361, 12.686], [0.481, 6.482, 6.165], [0.49, 7.967, 5.379], [2.345, 2.781, 5.446], [3.814, 0.568, 5.586], [6.202, 8.558, 10.47], [1.499, 8.25, 9.609], [9.306, 1.112, 10.351], [2.765, 4.144, 6.302], [6.256, 7.944, 6.807], [7.972, 3.283, 9.513], [4.084, 5.781, 12.896], [8.501, 5.274, 8.044], [7.576, 5.641, 17.557], [6.557, 0.323, 5.469], [7.849, 10.387, 6.4], [6.431, 9.243, 11.925], [7.628, 5.629, 10.555], [1.267, 0.123, 5.274], [1.058, 2.622, 9.659], [5.297, 0.058, 7.758], [2.272, 2.344, 8.617], [1.971, 1.234, 7.488], [5.749, 4.013, 6.983], [7.004, 6.656, 6.188], [9.329, 8.591, 11.136], [10.527, 2.336, 23.058], [1.592, 10.186, 14.148], [4.822, 5.474, 18.548], [8.946, 4.061, 18.068], [10.283, 5.843, 17.936], [4.129, 4.085, 23.485], [2.686, 7.584, 21.963], [5.277, 5.833, 23.051], [1.138, 5.638, 19.411], [5.948, 8.29, 13.145], [10.367, 3.978, 19.696], [10.525, 5.835, 23.066], [6.527, 5.834, 21.466], [6.569, 0.583, 23.432], [1.035, 2.275, 19.304], [9.079, 4.247, 16.03], [9.377, 7.586, 23.493], [1.49, 4.037, 12.922], [9.38, 0.592, 23.493], [2.658, 2.427, 17.929], [9.378, 4.084, 23.488], [5.276, 9.331, 23.056], [6.648, 6.01, 19.276], [1.276, 9.329, 21.481], [4.319, 7.953, 16.405], [6.436, 1.217, 16.719], [7.773, 0.449, 19.894], [1.32, 4.087, 23.431], [1.061, 5.13, 15.387], [6.63, 7.301, 15.325], [7.782, 2.372, 17.677], [3.804, 9.332, 21.669], [7.898, 7.615, 19.792], [2.524, 4.191, 19.664], [5.662, 8.999, 15.218], [9.056, 2.337, 21.669], [1.32, 0.585, 23.431], [7.942, 7.586, 21.959], [7.584, 4.18, 19.757], [4.128, 7.583, 23.484], [10.527, 9.335, 23.068], [7.99, 5.882, 15.453], [9.055, 9.338, 21.682], [3.801, 5.834, 21.668], [1.295, 9.454, 19.313], [1.283, 2.334, 21.476], [2.069, 2.412, 15.233], [10.637, 0.541, 19.137], [1.275, 5.838, 21.479], [3.807, 2.332, 21.674], [6.57, 4.09, 23.431], [3.557, 4.24, 17.672], [4.129, 0.582, 23.487], [3.712, 0.762, 18.126], [2.024, 7.444, 14.442], [3.081, 9.389, 18.3], [5.067, 2.47, 14.28], [7.943, 0.587, 21.965], [2.23, 7.46, 19.824], [9.054, 5.837, 21.678], [6.568, 7.58, 23.427], [0.571, 6.969, 16.437], [7.94, 4.087, 21.959], [3.792, 7.484, 18.154], [5.275, 2.334, 23.064], [2.53, 0.708, 19.87], [6.529, 2.34, 21.481], [5.438, 1.286, 18.709], [1.319, 7.586, 23.441], [6.53, 9.33, 21.474], [2.691, 4.083, 21.958], [2.692, 0.583, 21.96], [1.708, 0.201, 10.485], [5.204, 3.191, 16.766], [2.432, 2.772, 11.166], [9.469, 7.178, 15.47], [3.912, 9.501, 14.134], [5.999, 6.377, 13.525], [6.282, 4.746, 14.776], [7.919, 5.844, 13.232], [6.95, 2.213, 19.529], [4.267, 0.617, 16.191], [9.774, 2.84, 13.998], [2.383, 5.936, 17.631], [3.152, 0.986, 14.46], [5.578, 2.096, 12.294], [5.438, 7.835, 19.25], [2.473, 5.459, 14.041], [0.313, 3.236, 15.605], [0.686, 8.451, 17.719], [3.735, 4.666, 15.476], [10.613, 2.831, 17.511], [6.528, 9.765, 17.411], [6.859, 9.312, 19.322]]}, "run_times": ["melt and quench of 2 cells with the learned potential PET-MAD, 64 runs (166 atoms): 2,126 to 6,181 s each on 4 vCPUs (AMD EPYC, Intel Xeon).", "r²SCAN relaxation, 127 runs (166 atoms): 137 to 1,280 s each on 16 vCPUs (AMD EPYC, Intel Xeon).", "HSE06 single point, 4 runs (166 atoms): 487 to 764 s each on 16 vCPUs (AMD EPYC, Intel Xeon)."]}